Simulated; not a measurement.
{"material": "amorphous SiO₂/largely crystalline HfO₂ with an oxide layer of 75% Sc and 25% Sm", "family": "dipole layers between amorphous silica and largely crystalline hafnia", "design": {"dopant": "Sm", "codopant": "Sc", "share": 75}, "added_cations_1e14_per_cm2": {"Sc": 5.44, "Sm": 1.81}, "method": "Learned potentials made this structure. NEP89 quenched the two films, and PET-MAD relaxed them, and then, with every mass set to 25 u, melted the middle of the stack at 5000 K, held it at 3200 K for 4.5 ps, cooled it to 1400 K in 9 ps and then to 100 K, and relaxed it. r²SCAN in our DFT code at 500 eV (PAW, Γ point, dipole correction) then relaxed it for up to 12 steps, towards 0.12 eV/Å. Atoms tagged 0 stayed where the potentials put them, and those tagged 2 moved as one body. The undoped stacks' and crystalline oxides' values were calculated beforehand in our DFT code, with the same PAW files. A threshold shift is the vacuum step of a blank, which is the same stack with a layer of HfO₂, less this stack's. The learned potential is poor for open 4f shells, so it melted Y in place of Sm, and only the DFT relaxation tells the two apart. There Sm is trivalent, with its 4f electrons held in the core, so their levels are left out of the gap.", "check_against_measurements": "This method missed its check: for six elements, differences between mean shifts were 0.32 V off, where 0.25 was allowed and predicting no change gives 0.44. That supports a large change's direction, and not its size. The other quantities are unchecked. Measured with Sc alone, in other stacks: −0.05 V for a whole film of its oxide, with fixed charge taken out (Adachi et al., ECS Transactions 11(4), 157, 2007). No measured shift was compared for Sm.", "limits": "There is no silicon channel, gate metal or fixed charge, and the layer was put at the interface by hand. The potentials have no explicit long-range electrostatics. PET-MAD's energies favour large dipoles more than r²SCAN's do, so it probably exaggerates differences between layers. The slab's free faces can set its gap. The melt's height is fixed by an assumed volume for each oxide, which the added thickness mostly repeats.", "note": "This is one small glass. Its step scatters from glass to glass by 0.6 to 1.2 V, depending on the layer, so only the mean of many is a prediction. A state's shares are as our DFT code divides it among the atoms, and another division would give other shares.", "caution": "Some of these results are doubtful; see the notes after them.", "zero_of_the_shifts": "The blank only adds HfO₂ to HfO₂, which should shift nothing, yet its vacuum step lies 0.26 ± 0.05 V from that of the stack with no layer, for an unknown cause. So the zero of these shifts is unsure by about that much, and those from the blank were mostly more negative than the measured ones. This layer's mean shift is negative from the blank and positive from the stack with no layer, so the calculation doesn't show which way it moves a threshold.", "threshold_shift_of_all_cells_V": {"mean": -0.193, "standard_error": 0.064, "cells": 128, "mean_from_the_stack_with_no_layer": 0.072}, "r2SCAN": {"vacuum_step_hafnia_less_silica_eV": -1.602, "slab_gap_eV": 3.871, "highest_filled_state_shares": {"Si": 0.04, "O": 0.94, "Hf": 0.0, "Sc": 0.0, "Sm": 0.01}, "lowest_empty_state_shares": {"Si": 0.0, "O": 0.39, "Hf": 0.61, "Sc": 0.0, "Sm": 0.0}, "threshold_shift_V": -0.231, "largest_force_left_eV_per_angstrom": 0.067, "dopants": {"Sc": {"effective_coordination_number": 5.11, "oxygen_bond_angstrom": 2.083, "share_of_its_oxygens_on_Si": 0.38, "share_of_its_oxygens_on_Hf": 0.54}, "Sm": {"effective_coordination_number": 5.68, "oxygen_bond_angstrom": 2.315, "share_of_its_oxygens_on_Si": 0.36, "share_of_its_oxygens_on_Hf": 0.45}}, "Si_O_Si_bridges": 43, "oxygens_on_one_Si": 10, "O_O_bonds": 0}, "structure_from_the_learned_potentials": {"cell_angstrom": [10.5, 10.5, 29.0], "elements": "Si O O O O Si O Si O O O O O O O O Si O O O O Si Si O Si Si Si Si O O O O O O O O O Si O O O Si Si O O O Si O Si Si Si Si O O Si O O O O O O O Si Si O O Si Si O Si O O Hf O O O Hf O O Hf O Hf Hf Hf O O O Hf Hf Hf O O O O O O O O O O O Hf O Hf Hf O O O Hf Hf O Hf O Hf O O O O O Hf Hf O O O O O Hf O O O O Hf Hf O Hf O O O O O O O Hf Hf Sc Sc O Sc Sm O Sc O Sm O O O O O O O Sc O O Sc", "tags": "11111001100110100000000001110111011111111100100110011011011010110000000121211111112121121212121212212222112111111121222221222111221221112222122211111111111111111111", "positions_angstrom": [[1.264, 9.726, 11.519], [5.43, 2.893, 10.142], [1.429, 2.341, 13.453], [10.329, 9.959, 12.199], [4.197, 0.393, 10.342], [8.188, 0.898, 6.898], [1.486, 5.811, 5.249], [4.832, 1.711, 11.109], [1.553, 8.178, 11.263], [5.612, 6.841, 7.245], [10.018, 4.666, 8.508], [8.107, 3.189, 9.743], [10.292, 6.341, 15.295], [2.063, 1.444, 7.869], [8.744, 9.093, 10.424], [3.98, 1.221, 5.92], [5.26, 0.381, 6.491], [0.76, 6.857, 7.564], [5.217, 0.581, 8.091], [10.128, 4.132, 6.002], [8.543, 2.496, 7.224], [6.962, 6.324, 8.044], [1.515, 7.2, 6.158], [6.756, 0.891, 6.086], [4.861, 9.972, 9.2], [1.589, 6.575, 11.488], [9.255, 2.27, 10.419], [10.405, 2.788, 13.195], [9.312, 0.175, 5.923], [3.556, 2.2, 12.032], [6.948, 4.118, 11.863], [3.016, 6.372, 12.335], [3.102, 7.544, 6.372], [8.501, 1.072, 11.224], [5.912, 1.17, 12.167], [2.219, 10.399, 12.67], [6.236, 9.374, 9.821], [2.722, 1.415, 13.164], [1.524, 10.477, 10.124], [10.303, 1.683, 9.313], [6.55, 5.34, 9.354], [6.817, 5.789, 14.499], [1.259, 4.335, 5.962], [4.125, 8.691, 8.506], [1.436, 5.834, 9.99], [7.865, 5.227, 7.178], [2.407, 1.551, 6.238], [7.787, 9.627, 12.917], [9.848, 5.853, 13.786], [0.943, 5.465, 8.385], [9.067, 4.085, 7.257], [7.712, 9.154, 9.196], [6.793, 4.227, 14.711], [0.387, 9.993, 7.788], [8.774, 10.039, 11.75], [3.449, 0.9, 14.522], [1.448, 0.438, 5.542], [10.089, 3.036, 11.62], [6.706, 6.488, 16.023], [7.754, 7.709, 8.477], [0.312, 6.24, 12.515], [8.077, 10.421, 8.243], [6.729, 3.962, 10.301], [4.086, 7.154, 13.373], [0.643, 8.482, 5.605], [5.111, 9.277, 6.166], [0.287, 9.986, 6.165], [4.492, 8.036, 7.05], [2.027, 2.975, 5.505], [0.948, 0.635, 8.789], [1.867, 4.512, 7.465], [4.351, 8.715, 13.0], [8.461, 9.687, 22.213], [1.193, 0.722, 18.024], [4.58, 9.68, 23.699], [8.892, 4.707, 17.981], [10.332, 0.856, 19.671], [6.198, 1.217, 14.751], [3.499, 6.134, 20.145], [2.297, 6.128, 18.548], [1.075, 7.848, 17.899], [4.994, 7.994, 19.65], [0.626, 0.926, 23.31], [2.29, 9.539, 18.226], [7.346, 0.938, 21.93], [0.813, 6.209, 19.96], [6.321, 8.051, 17.99], [5.878, 0.933, 23.323], [7.374, 6.163, 18.192], [3.218, 6.171, 22.219], [3.486, 9.67, 19.872], [1.771, 9.673, 23.737], [8.7, 6.17, 20.074], [4.58, 6.175, 23.7], [0.776, 2.709, 19.608], [1.772, 6.171, 23.738], [3.506, 2.674, 20.08], [7.025, 6.187, 23.751], [1.775, 2.672, 23.736], [0.938, 4.688, 17.941], [4.63, 4.431, 21.735], [0.628, 7.924, 23.314], [4.626, 0.928, 21.738], [0.627, 4.424, 23.313], [2.151, 2.721, 18.077], [3.714, 7.598, 18.067], [4.583, 2.683, 23.692], [1.008, 2.701, 16.378], [7.645, 2.726, 18.208], [10.12, 7.867, 19.659], [3.436, 9.626, 16.563], [4.917, 1.032, 19.55], [5.997, 6.192, 19.712], [10.098, 4.506, 19.634], [9.873, 0.938, 21.726], [8.735, 2.862, 19.984], [9.878, 7.932, 21.73], [4.63, 7.923, 21.741], [9.83, 9.687, 23.684], [5.877, 4.433, 23.325], [8.463, 6.187, 22.219], [10.11, 4.216, 14.016], [7.348, 7.935, 21.933], [7.026, 2.684, 23.745], [7.023, 9.684, 23.742], [8.735, 9.564, 20.0], [4.905, 4.333, 19.588], [6.028, 9.776, 19.745], [2.099, 0.923, 21.922], [9.832, 6.181, 23.692], [8.962, 0.929, 18.26], [8.461, 2.688, 22.214], [3.216, 9.674, 22.22], [3.794, 1.417, 17.855], [7.656, 9.72, 18.221], [8.909, 7.693, 18.021], [9.875, 4.435, 21.729], [2.104, 7.922, 21.929], [7.348, 4.44, 21.934], [2.1, 4.423, 21.924], [3.461, 4.447, 18.111], [9.834, 2.683, 23.686], [5.879, 7.931, 23.328], [3.216, 2.675, 22.215], [4.976, 0.671, 16.138], [10.151, 4.171, 16.324], [6.419, 0.924, 17.784], [2.699, 9.384, 14.71], [7.219, 2.596, 13.446], [9.392, 1.775, 13.922], [5.969, 10.046, 13.497], [6.36, 4.353, 18.034], [9.989, 0.935, 16.019], [3.403, 7.362, 14.885], [0.786, 9.55, 19.835], [8.738, 9.635, 16.433], [8.258, 6.214, 13.721], [8.74, 2.741, 16.466], [0.843, 9.502, 15.484], [5.672, 9.356, 15.429], [5.002, 7.801, 16.287], [6.078, 2.62, 19.78], [5.51, 6.391, 13.662], [10.098, 8.146, 16.287]]}, "structure_after_r2SCAN": {"cell_angstrom": [10.5, 10.5, 29.0], "elements": "Si O O O O Si O Si O O O O O O O O Si O O O O Si Si O Si Si Si Si O O O O O O O O O Si O O O Si Si O O O Si O Si Si Si Si O O Si O O O O O O O Si Si O O Si Si O Si O O Hf O O O Hf O O Hf O Hf Hf Hf O O O Hf Hf Hf O O O O O O O O O O O Hf O Hf Hf O O O Hf Hf O Hf O Hf O O O O O Hf Hf O O O O O Hf O O O O Hf Hf O Hf O O O O O O O Hf Hf Sc Sc O Sc Sm O Sc O Sm O O O O O O O Sc O O Sc", "tags": "11111001100110100000000001110111011111111100100110011011011010110000000121211111112121121212121212212222112111111121222221222111221221112222122211111111111111111111", "positions_angstrom": [[1.3, 9.727, 11.482], [5.424, 2.926, 10.003], [1.537, 2.522, 13.248], [10.366, 9.859, 12.178], [4.178, 0.406, 10.311], [8.188, 0.898, 6.898], [1.486, 5.811, 5.249], [4.872, 1.747, 10.986], [1.665, 8.202, 11.205], [5.612, 6.841, 7.245], [10.018, 4.666, 8.508], [8.076, 3.182, 9.67], [10.301, 6.289, 15.086], [2.063, 1.444, 7.869], [8.778, 9.083, 10.379], [3.98, 1.221, 5.92], [5.26, 0.381, 6.491], [0.76, 6.857, 7.564], [5.217, 0.581, 8.091], [10.128, 4.132, 6.002], [8.543, 2.496, 7.224], [6.962, 6.324, 8.044], [1.515, 7.2, 6.158], [6.756, 0.891, 6.086], [4.861, 9.972, 9.2], [1.661, 6.592, 11.384], [9.259, 2.285, 10.297], [10.494, 2.832, 12.965], [9.312, 0.175, 5.923], [3.639, 2.277, 11.923], [6.927, 4.169, 11.767], [3.087, 6.35, 12.184], [3.102, 7.544, 6.372], [8.597, 1.071, 11.147], [6.002, 1.201, 11.974], [2.227, 10.494, 12.588], [6.241, 9.38, 9.824], [2.775, 1.511, 13.032], [1.526, 10.519, 10.121], [10.291, 1.698, 9.199], [6.531, 5.364, 9.324], [6.861, 5.859, 14.278], [1.259, 4.335, 5.962], [4.125, 8.691, 8.506], [1.489, 5.834, 9.93], [7.865, 5.227, 7.178], [2.407, 1.551, 6.238], [7.828, 9.657, 12.844], [9.854, 5.861, 13.57], [0.943, 5.465, 8.385], [9.067, 4.085, 7.257], [7.713, 9.153, 9.183], [6.771, 4.32, 14.572], [0.387, 9.993, 7.788], [8.833, 10.041, 11.688], [3.471, 0.986, 14.389], [1.448, 0.438, 5.542], [10.145, 3.105, 11.411], [6.811, 6.579, 15.782], [7.754, 7.709, 8.477], [0.365, 6.271, 12.368], [8.077, 10.421, 8.243], [6.708, 3.977, 10.218], [4.123, 7.197, 13.178], [0.643, 8.482, 5.605], [5.111, 9.277, 6.166], [0.287, 9.986, 6.165], [4.492, 8.036, 7.05], [2.027, 2.975, 5.505], [0.948, 0.635, 8.789], [1.867, 4.512, 7.465], [4.322, 8.761, 12.786], [8.474, 9.703, 21.888], [1.244, 0.748, 17.727], [4.594, 9.696, 23.374], [8.903, 4.686, 17.684], [10.357, 0.887, 19.356], [6.214, 1.219, 14.548], [3.516, 6.145, 19.829], [2.312, 6.144, 18.245], [1.09, 7.847, 17.616], [5.013, 8.027, 19.346], [0.64, 0.942, 22.985], [2.288, 9.526, 17.938], [7.359, 0.954, 21.605], [0.834, 6.221, 19.668], [6.358, 8.085, 17.725], [5.891, 0.949, 22.999], [7.404, 6.179, 17.911], [3.232, 6.187, 21.894], [3.498, 9.69, 19.564], [1.785, 9.689, 23.412], [8.715, 6.177, 19.761], [4.594, 6.191, 23.376], [0.8, 2.733, 19.296], [1.786, 6.187, 23.413], [3.52, 2.702, 19.769], [7.039, 6.203, 23.426], [1.789, 2.688, 23.412], [0.953, 4.714, 17.651], [4.644, 4.447, 21.411], [0.642, 7.94, 22.99], [4.64, 0.944, 21.413], [0.641, 4.44, 22.988], [2.191, 2.764, 17.775], [3.738, 7.606, 17.767], [4.597, 2.699, 23.368], [1.049, 2.76, 16.086], [7.668, 2.753, 17.885], [10.143, 7.874, 19.351], [3.491, 9.668, 16.344], [4.941, 1.068, 19.249], [6.009, 6.214, 19.407], [10.124, 4.517, 19.326], [9.887, 0.954, 21.401], [8.761, 2.867, 19.668], [9.891, 7.948, 21.406], [4.644, 7.939, 21.416], [9.844, 9.703, 23.359], [5.89, 4.449, 23.001], [8.477, 6.203, 21.894], [10.042, 4.218, 13.769], [7.362, 7.951, 21.608], [7.04, 2.7, 23.421], [7.036, 9.701, 23.418], [8.752, 9.576, 19.676], [4.928, 4.364, 19.266], [6.039, 9.811, 19.462], [2.113, 0.939, 21.597], [9.845, 6.198, 23.367], [8.996, 0.96, 17.939], [8.475, 2.704, 21.89], [3.23, 9.69, 21.895], [3.845, 1.511, 17.551], [7.669, 9.753, 17.919], [8.953, 7.655, 17.721], [9.888, 4.451, 21.405], [2.117, 7.938, 21.604], [7.362, 4.456, 21.61], [2.113, 4.439, 21.599], [3.488, 4.48, 17.794], [9.847, 2.699, 23.361], [5.893, 7.947, 23.003], [3.23, 2.691, 21.89], [4.978, 0.705, 15.918], [10.155, 4.192, 16.047], [6.448, 0.941, 17.507], [2.771, 9.411, 14.499], [7.361, 2.627, 13.36], [9.576, 1.725, 13.649], [5.981, 10.076, 13.28], [6.379, 4.38, 17.726], [10.093, 0.905, 15.747], [3.434, 7.384, 14.681], [0.795, 9.57, 19.524], [8.749, 9.596, 16.164], [8.286, 6.259, 13.471], [8.714, 2.76, 16.103], [0.921, 9.432, 15.261], [5.667, 9.373, 15.173], [5.052, 7.811, 16.037], [6.101, 2.652, 19.47], [5.576, 6.507, 13.463], [10.103, 8.118, 16.022]]}, "notes_on_the_results": {"known_limit": "Where our DFT code holds a lanthanide's 4f shell in the core, it uses pslibrary's PAW files with an added f projector. That projector was set by agreement with VASP, so a repeat in VASP isn't wholly independent. "}, "run_times": ["melt and quench of 2 cells with the learned potential PET-MAD, 64 runs (164 atoms): 2,531 to 5,647 s each on 4 vCPUs (AMD EPYC, Intel Xeon).", "r²SCAN relaxation in our DFT code, 128 runs (164 atoms): 131 to 772 s each on 16 vCPUs (AMD EPYC, Intel Xeon).", "HSE06 single point in our DFT code, 4 runs (164 atoms): 539 to 1,003 s each on 16 vCPUs (AMD EPYC, Intel Xeon)."]}